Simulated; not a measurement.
{"formula": "MnI2F", "space_group": "P-1", "property": "band gap", "method": {"name": "HSE06, without phonons or spin–orbit coupling", "program": "dft", "known_error": "In our tests HSE06 left no gap in two magnets that are measured to have one of about 1 eV or more."}, "notes": ["The calculation keeps the crystal's symmetry, so it could miss a gap that needs orbitals or charges to order, or atoms to pair.", "The remaining notes are on the crystal's structure and ground state.", "The ground state leaves out spin–orbit coupling, which may narrow or close its gap.", "r²SCAN+U+rVV10 can choose the wrong magnetic order, or give one to a crystal that really has none."], "caution": "The crystal's structure or ground state is in some doubt; see the notes after the results.", "structure": {"cell": {"a": 4.808, "b": 6.539, "c": 8.325, "alpha": 101.14, "beta": 106.59, "gamma": 90.51}, "sites": [["Mn", "2i", 0.2241, 0.2511, 0.0002], ["I", "2i", 0.3354, 0.6768, 0.7005], ["I", "2i", 0.3658, 0.1755, 0.7006], ["F", "1a", 0, 0, 0], ["F", "1c", 0, 0.5, 0]], "relaxed_in": "r²SCAN+U+rVV10 (U = 1.7 eV on Mn)", "starting_structure": "a calculated one from the Alexandria database"}, "values": {"sizes_of_the_largest_moments_within_atomic_spheres_μB": {"Mn": 3.99}}, "ground_state": {"method": "r²SCAN+U+rVV10", "program": "dft", "energy_above_hull_meV_per_atom": 128, "band_gap_eV": 0.08, "magnetic_order": "antiferromagnetic"}, "notes_on_the_results": {"notes": ["The bands touch, cross or nearly do, so any gap is under 0.05 eV.", "The band edges aren't followed once the gap has closed, so how far the bands overlap or have crossed is unknown.", "The remaining notes are on the crystal's structure and ground state.", "The crystal's structure is within 0.1 Å of space group C2/c.", "The crystal's relaxation began in space group Cm with 4 atoms in the primitive cell, and didn't keep that symmetry."]}, "run_times": {"this_property": ["HSE06 single point with band energies, 2 runs (16 atoms, 18 k-points, bands at 11 k-points, spin-polarised): 82 to 87 s each on 16 vCPUs (AMD EPYC).", "PBEsol+U single point, 2 runs (16 atoms, 8 k-points, spin-polarised): 13 to 14 s each on 4 vCPUs (Intel Xeon).", "PBEsol+U search for the lowest filling of the orbitals (16 atoms, 8 k-points, spin-polarised, light settings): 57 s on 4 vCPUs (Intel Xeon).", "Together these used 51 vCPU-minutes."]}}